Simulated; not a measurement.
{"material": "amorphous SiO₂/largely crystalline HfO₂ with an oxide layer of 50% In and 50% U", "family": "dipole layers between amorphous silica and largely crystalline hafnia", "design": {"dopant": "U", "codopant": "In", "share": 50}, "added_cations_1e14_per_cm2": {"In": 3.63, "U": 3.63}, "method": "Learned potentials made this structure. NEP89 quenched the two films, and PET-MAD relaxed them, and then, with every mass set to 25 u, melted the middle of the stack at 5000 K, held it at 3200 K for 4.5 ps, cooled it to 1400 K in 9 ps and then to 100 K, and relaxed it. r²SCAN at 500 eV (PAW, Γ point, dipole correction) then relaxed it for up to 12 steps, towards 0.12 eV/Å. Atoms tagged 0 stayed where the potentials put them, and those tagged 2 moved as one body. The undoped stacks' and crystalline oxides' values were calculated beforehand in the DFT code, with the same PAW files. A threshold shift is the vacuum step of a blank, which is the same stack with a layer of HfO₂, less this stack's.", "check_against_measurements": "This method missed its check: for six elements, differences between mean shifts were 0.32 V off, where 0.25 was allowed and predicting no change gives 0.44. That supports a large change's direction, and not its size. The other quantities are unchecked. No measured shift was compared for In. No measured shift was compared for U.", "limits": "There is no silicon channel, gate metal or fixed charge, and the layer was put at the interface by hand. The potentials have no explicit long-range electrostatics. PET-MAD's energies favour large dipoles more than r²SCAN's do, so it probably exaggerates differences between layers. The slab's free faces can set its gap. The melt's height is fixed by an assumed volume for each oxide, which the added thickness mostly repeats.", "note": "This is one small glass. Its step scatters from glass to glass by 0.6 to 1.2 V, depending on the layer, so only the mean of many is a prediction. A state's shares are as the DFT code divides it among the atoms, and another division would give other shares.", "zero_of_the_shifts": "The blank only adds HfO₂ to HfO₂, which should shift nothing, yet its vacuum step lies 0.26 ± 0.05 V from that of the stack with no layer, for an unknown cause. So the zero of these shifts is unsure by about that much, and those from the blank were mostly more negative than the measured ones. This layer's mean shift is negative from the blank and positive from the stack with no layer, so the calculation doesn't show which way it moves a threshold.", "threshold_shift_of_all_cells_V": {"mean": -0.14, "standard_error": 0.062, "cells": 125, "mean_from_the_stack_with_no_layer": 0.115}, "r2SCAN": {"vacuum_step_hafnia_less_silica_eV": -1.26, "slab_gap_eV": 1.541, "highest_filled_state_shares": {"Si": 0.0, "O": 0.95, "Hf": 0.05, "In": 0.0, "U": 0.0}, "lowest_empty_state_shares": {"Si": 0.0, "O": 0.09, "Hf": 0.0, "In": 0.0, "U": 0.91}, "threshold_shift_V": -0.673, "largest_force_left_eV_per_angstrom": 0.081, "dopants": {"In": {"effective_coordination_number": 4.5, "oxygen_bond_angstrom": 2.138, "share_of_its_oxygens_on_Si": 0.12, "share_of_its_oxygens_on_Hf": 0.65}, "U": {"effective_coordination_number": 4.08, "oxygen_bond_angstrom": 1.975, "share_of_its_oxygens_on_Si": 0.06, "share_of_its_oxygens_on_Hf": 0.56}}, "Si_O_Si_bridges": 45, "oxygens_on_one_Si": 6, "O_O_bonds": 0}, "structure_from_the_learned_potentials": {"cell_angstrom": [10.5, 10.5, 30.0], "elements": "Si O O O O Si Si O O O Si O Si O O Si Si O Si Si O O O O O O O Si O O Si O O O O O O O Si O Si Si O O Si O Si O O O O Si O O O O Si O O O Si O O Si O O Si O O Si Si Si O Hf Hf O O O O O O O O Hf O Hf O O O O O Hf O Hf O Hf O O O O O Hf Hf O O Hf Hf O O O O O Hf Hf O O O O Hf Hf O O O O Hf Hf O O O O Hf Hf O O Hf Hf O Hf Hf O O O Hf O O O O O In In U O U O O In O O O In U O O O O O O O O U", "tags": "00000101101101110010101010110010110000110110010101101101111000011010010022122212111111222121212112212111221211122211112212211211122222211221221111111111111111111111111111", "positions_angstrom": [[2.89, 8.423, 5.905], [7.888, 6.806, 6.253], [8.286, 2.009, 7.231], [9.665, 8.575, 5.757], [4.387, 8.602, 5.329], [8.133, 1.784, 13.38], [6.776, 9.222, 8.786], [4.057, 3.134, 10.004], [0.965, 4.735, 13.266], [8.072, 8.752, 7.922], [10.168, 10.086, 12.945], [0.008, 5.321, 10.658], [1.938, 3.24, 6.972], [7.396, 0.032, 9.583], [8.855, 6.118, 12.929], [9.062, 5.756, 10.056], [1.843, 8.073, 8.446], [3.144, 2.26, 6.492], [8.428, 7.512, 12.15], [1.388, 6.0, 6.446], [6.29, 2.155, 10.585], [4.971, 0.527, 5.74], [2.455, 9.401, 12.248], [1.742, 9.541, 5.547], [7.985, 4.82, 10.863], [8.966, 5.626, 8.441], [8.826, 7.294, 10.569], [8.023, 4.735, 12.502], [0.643, 9.047, 7.905], [0.4, 2.81, 6.668], [10.484, 1.395, 10.358], [2.182, 4.626, 6.209], [4.194, 7.482, 11.501], [8.652, 3.296, 12.991], [7.006, 9.18, 5.494], [5.868, 2.868, 6.184], [1.496, 6.551, 7.978], [10.315, 5.756, 6.149], [2.648, 8.024, 11.497], [6.078, 8.396, 9.976], [8.16, 8.385, 6.328], [7.572, 1.202, 10.677], [7.544, 0.802, 12.243], [10.125, 0.452, 6.277], [8.85, 5.644, 6.818], [1.365, 2.222, 10.65], [0.329, 9.528, 6.367], [2.077, 8.162, 9.993], [4.987, 1.571, 8.243], [8.985, 2.02, 10.579], [1.734, 6.832, 12.2], [9.874, 1.693, 7.249], [0.029, 0.128, 11.423], [5.299, 9.687, 12.379], [2.157, 7.042, 5.469], [6.82, 7.589, 12.306], [5.587, 8.348, 11.546], [2.386, 4.612, 11.014], [9.151, 8.832, 12.721], [5.635, 9.435, 7.659], [4.702, 1.822, 6.651], [6.578, 3.609, 8.545], [3.113, 8.473, 7.522], [1.17, 5.328, 11.791], [9.531, 0.968, 13.726], [1.97, 3.516, 8.557], [2.449, 3.321, 10.071], [10.328, 1.296, 8.734], [8.047, 4.34, 6.354], [5.45, 2.683, 9.34], [7.188, 3.207, 7.076], [5.518, 9.542, 6.046], [3.511, 2.039, 22.843], [0.01, 0.569, 24.236], [3.472, 3.532, 16.801], [7.006, 2.038, 22.848], [5.255, 4.526, 24.613], [5.261, 6.967, 24.664], [4.903, 1.811, 17.339], [5.262, 9.776, 24.609], [10.361, 2.172, 19.072], [4.269, 9.25, 18.456], [3.11, 7.858, 14.572], [3.684, 9.535, 20.47], [8.834, 8.522, 16.196], [10.416, 4.604, 20.515], [0.007, 4.566, 22.656], [0.005, 7.29, 22.851], [0.015, 9.818, 22.652], [10.361, 0.421, 16.591], [1.763, 9.773, 24.607], [6.82, 9.903, 20.546], [3.508, 4.567, 22.657], [3.539, 4.665, 20.578], [0.008, 2.041, 22.85], [9.057, 0.87, 18.284], [0.255, 4.818, 18.423], [3.508, 7.288, 22.853], [8.756, 4.526, 24.611], [2.194, 1.922, 17.167], [7.013, 7.286, 22.845], [1.769, 2.118, 19.198], [10.483, 8.268, 20.174], [6.49, 7.077, 15.979], [1.762, 1.714, 24.659], [3.511, 0.568, 24.234], [2.011, 6.092, 18.491], [8.754, 6.97, 24.671], [1.81, 8.613, 20.971], [7.776, 1.011, 19.922], [8.844, 3.457, 21.046], [3.514, 9.812, 22.652], [7.009, 5.82, 24.24], [8.757, 3.156, 23.138], [2.552, 0.363, 19.374], [7.119, 1.826, 14.603], [5.248, 9.603, 15.968], [5.211, 3.512, 20.891], [7.007, 0.571, 24.239], [8.758, 8.406, 23.136], [5.37, 8.337, 21.012], [1.756, 4.522, 24.612], [8.762, 9.779, 24.604], [6.997, 8.575, 18.839], [6.869, 8.828, 16.847], [1.758, 8.404, 23.135], [3.0, 3.777, 18.787], [1.673, 1.635, 13.514], [1.646, 5.709, 20.491], [5.256, 1.719, 24.666], [5.257, 3.158, 23.138], [5.261, 8.404, 23.137], [1.752, 6.965, 24.665], [7.009, 9.816, 22.655], [0.004, 5.818, 24.241], [6.136, 5.393, 15.042], [1.768, 3.229, 20.961], [1.759, 3.156, 23.136], [3.505, 5.818, 24.243], [8.521, 8.566, 21.027], [8.756, 1.719, 24.665], [7.01, 4.564, 22.657], [6.698, 2.346, 16.438], [2.099, 9.151, 16.649], [9.852, 9.677, 18.931], [7.454, 0.388, 17.026], [7.367, 5.129, 19.093], [3.828, 6.211, 19.434], [8.889, 4.562, 17.548], [7.396, 6.871, 20.159], [0.227, 8.896, 16.307], [9.541, 6.4, 20.323], [2.353, 6.056, 14.636], [4.142, 5.495, 14.225], [0.738, 6.808, 15.549], [3.799, 9.709, 13.764], [0.796, 7.642, 18.391], [0.558, 9.614, 14.229], [5.258, 3.832, 15.995], [7.068, 3.14, 20.063], [3.727, 0.019, 17.072], [7.889, 2.749, 18.038], [3.309, 0.625, 15.236], [5.115, 0.394, 20.587], [6.603, 4.858, 13.215], [10.151, 3.056, 16.075], [7.662, 4.343, 15.943], [2.27, 3.715, 15.235], [2.977, 5.564, 16.803], [0.807, 2.181, 14.959]]}, "structure_after_r2SCAN": {"cell_angstrom": [10.5, 10.5, 30.0], "elements": "Si O O O O Si Si O O O Si O Si O O Si Si O Si Si O O O O O O O Si O O Si O O O O O O O Si O Si Si O O Si O Si O O O O Si O O O O Si O O O Si O O Si O O Si O O Si Si Si O Hf Hf O O O O O O O O Hf O Hf O O O O O Hf O Hf O Hf O O O O O Hf Hf O O Hf Hf O O O O O Hf Hf O O O O Hf Hf O O O O Hf Hf O O O O Hf Hf O O Hf Hf O Hf Hf O O O Hf O O O O O In In U O U O O In O O O In U O O O O O O O O U", "tags": "00000101101101110010101010110010110000110110010101101101111000011010010022122212111111222121212112212111221211122211112212211211122222211221221111111111111111111111111111", "positions_angstrom": [[2.89, 8.423, 5.905], [7.888, 6.806, 6.253], [8.286, 2.009, 7.231], [9.665, 8.575, 5.757], [4.387, 8.602, 5.329], [8.152, 1.833, 13.339], [6.776, 9.222, 8.786], [4.056, 3.151, 9.999], [0.806, 4.712, 13.191], [8.072, 8.752, 7.922], [10.131, 10.11, 12.915], [0.043, 5.446, 10.604], [1.938, 3.24, 6.972], [7.377, 0.02, 9.605], [8.824, 6.173, 12.936], [9.063, 5.8, 10.04], [1.843, 8.073, 8.446], [3.144, 2.26, 6.492], [8.373, 7.552, 12.14], [1.388, 6.0, 6.446], [6.279, 2.162, 10.582], [4.971, 0.527, 5.74], [2.475, 9.442, 12.235], [1.742, 9.541, 5.547], [8.053, 4.81, 10.858], [8.966, 5.626, 8.441], [8.76, 7.319, 10.564], [8.051, 4.761, 12.491], [0.643, 9.047, 7.905], [0.4, 2.81, 6.668], [10.477, 1.395, 10.345], [2.182, 4.626, 6.209], [4.179, 7.497, 11.479], [8.755, 3.342, 12.993], [7.006, 9.18, 5.494], [5.868, 2.868, 6.184], [1.496, 6.551, 7.978], [10.315, 5.756, 6.149], [2.647, 8.059, 11.494], [6.101, 8.33, 9.938], [8.16, 8.385, 6.328], [7.557, 1.208, 10.672], [7.527, 0.838, 12.244], [10.125, 0.452, 6.277], [8.85, 5.644, 6.818], [1.352, 2.229, 10.623], [0.329, 9.528, 6.367], [2.048, 8.157, 10.001], [4.987, 1.571, 8.243], [8.978, 2.02, 10.582], [1.753, 6.847, 12.23], [9.874, 1.693, 7.249], [0.032, 0.126, 11.399], [5.315, 9.756, 12.196], [2.157, 7.042, 5.469], [6.762, 7.595, 12.33], [5.575, 8.347, 11.485], [2.372, 4.601, 11.036], [9.057, 8.903, 12.675], [5.635, 9.435, 7.659], [4.702, 1.822, 6.651], [6.578, 3.609, 8.545], [3.113, 8.473, 7.522], [1.161, 5.366, 11.759], [9.558, 1.034, 13.659], [1.97, 3.516, 8.557], [2.448, 3.323, 10.066], [10.328, 1.296, 8.734], [8.047, 4.34, 6.354], [5.447, 2.69, 9.332], [7.188, 3.207, 7.076], [5.518, 9.542, 6.046], [3.567, 2.229, 22.668], [0.066, 0.759, 24.061], [3.513, 3.71, 16.672], [7.062, 2.229, 22.672], [5.311, 4.716, 24.438], [5.317, 7.158, 24.489], [4.9, 2.045, 17.205], [5.318, 9.966, 24.434], [10.43, 2.318, 18.914], [4.454, 9.518, 18.175], [3.142, 8.093, 14.588], [3.761, 9.685, 20.272], [8.765, 8.712, 16.17], [10.46, 4.794, 20.364], [0.063, 4.757, 22.481], [0.061, 7.48, 22.676], [0.071, 10.008, 22.477], [10.207, 0.616, 16.417], [1.819, 9.963, 24.432], [6.885, 10.101, 20.392], [3.564, 4.758, 22.482], [3.576, 4.886, 20.413], [0.064, 2.232, 22.675], [9.068, 1.07, 18.154], [0.289, 4.984, 18.273], [3.564, 7.478, 22.678], [8.812, 4.716, 24.436], [2.252, 2.108, 17.032], [7.068, 7.476, 22.67], [1.826, 2.298, 19.052], [10.527, 8.45, 20.04], [6.398, 7.332, 15.836], [1.818, 1.905, 24.484], [3.567, 0.759, 24.059], [2.014, 6.264, 18.326], [8.81, 7.161, 24.496], [1.873, 8.811, 20.787], [7.818, 1.227, 19.801], [8.896, 3.651, 20.868], [3.57, 10.003, 22.477], [7.065, 6.01, 24.065], [8.813, 3.346, 22.963], [2.662, 0.546, 19.189], [7.143, 1.958, 14.548], [5.225, 9.91, 15.663], [5.243, 3.72, 20.709], [7.063, 0.761, 24.064], [8.814, 8.596, 22.96], [5.44, 8.492, 20.826], [1.812, 4.713, 24.437], [8.818, 9.969, 24.429], [7.065, 8.764, 18.703], [6.756, 9.064, 16.746], [1.814, 8.594, 22.96], [3.001, 4.013, 18.623], [1.626, 1.96, 13.232], [1.675, 5.932, 20.33], [5.312, 1.91, 24.491], [5.313, 3.348, 22.963], [5.317, 8.594, 22.962], [1.808, 7.155, 24.49], [7.065, 10.006, 22.48], [0.06, 6.009, 24.066], [6.145, 5.609, 14.908], [1.82, 3.437, 20.79], [1.815, 3.347, 22.961], [3.561, 6.008, 24.068], [8.587, 8.784, 20.859], [8.812, 1.909, 24.49], [7.065, 4.754, 22.482], [6.711, 2.572, 16.338], [2.008, 9.471, 16.643], [9.92, 9.853, 18.723], [7.377, 0.598, 16.963], [7.382, 5.339, 18.93], [3.841, 6.446, 19.277], [8.905, 4.833, 17.411], [7.41, 7.073, 20.024], [0.146, 9.136, 16.302], [9.554, 6.584, 20.171], [2.413, 6.297, 14.637], [4.158, 5.775, 14.086], [0.828, 6.958, 15.594], [3.907, 9.862, 13.666], [0.786, 7.8, 18.264], [0.5, 9.58, 14.175], [5.274, 4.039, 15.827], [7.113, 3.36, 19.916], [3.7, 0.278, 16.851], [7.974, 2.967, 17.873], [3.249, 0.851, 15.024], [5.162, 0.549, 20.441], [6.608, 4.829, 13.149], [10.175, 3.537, 15.766], [7.66, 4.6, 15.822], [2.355, 3.98, 15.076], [3.104, 5.777, 16.669], [0.691, 2.775, 14.473]]}, "run_times": ["melt and quench of 2 cells with the learned potential PET-MAD, 64 runs (170 atoms): 2,720 to 5,560 s each on 4 vCPUs (AMD EPYC, Intel Xeon).", "r²SCAN relaxation, 128 runs (170 atoms): 458 to 3,159 s each on 16 vCPUs (AMD EPYC, Intel Xeon).", "HSE06 single point, 4 runs (170 atoms): 828 to 1,350 s each on 16 vCPUs (AMD EPYC, Intel Xeon)."]}